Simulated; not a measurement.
{"formula": "Tl2TeO3", "space_group": "Pban", "property": "electric field gradients and quadrupole couplings", "method": {"name": "r²SCAN+rVV10", "program": "dft", "known_error": "In our tests on 74 crystals, 83 quadrupole couplings of various elements lay typically 10% from the measured ones, and within 25% four times in five, though small ones can be far off."}, "notes": ["The gradients are for atoms at rest. Vzz is the tensor's principal value of largest size. A coupling is the size of eQVzz/h, for the isotope's tabulated quadrupole moment Q (Stone, IAEA, INDC(NDS)-0833, 2021). A site's number counts its element's sites in the structure's order.", "Spin–orbit coupling is left out, which can move the gradients at and beside Tl and Te. In our tests it moved some heavy elements' by next to nothing, and Bi's in Bi₂Se₃ by over half.", "We haven't compared a gradient at Tl1 and Tl2 with measurement, so the known error doesn't cover it.", "The remaining notes are on the crystal's structure and ground state.", "The gap in r²SCAN+rVV10 is typically 20 to 30% too narrow, by our tests."], "caution": "Some of these results are doubtful; see the notes after them.", "values": {"sites": {"Tl1": {"Vzz_1e21_V_per_m2": -19.0, "asymmetry": 0.81}, "Tl2": {"Vzz_1e21_V_per_m2": -10.3, "asymmetry": 0.85}, "Te": {"Vzz_1e21_V_per_m2": -45.3, "asymmetry": 0.06}, "O1": {"Vzz_1e21_V_per_m2": 9.61, "asymmetry": 0.3, "Vzz_axis": "towards a neighbouring Te", "isotope": "17O", "quadrupole_coupling_size_MHz": 5.95, "highest_NQR_line_MHz": 1.75}, "O2": {"Vzz_1e21_V_per_m2": 9.7, "asymmetry": 0.11, "Vzz_axis": "towards a neighbouring Te", "isotope": "17O", "quadrupole_coupling_size_MHz": 6.0, "highest_NQR_line_MHz": 1.8}, "O3": {"Vzz_1e21_V_per_m2": 10.1, "asymmetry": 0.09, "Vzz_axis": "towards a neighbouring Te", "isotope": "17O", "quadrupole_coupling_size_MHz": 6.22, "highest_NQR_line_MHz": 1.86}}}, "structure": {"origin_choice": 2, "cell": {"a": 10.94, "b": 16.508, "c": 5.194}, "sites": [["Tl", "8m", 0.1227, 0.167, 0.2473], ["Tl", "8m", 0.1352, 0.0052, 0.7619], ["Te", "8m", 0.1149, 0.6645, 0.7595], ["O", "8m", 0.0522, 0.1893, 0.7198], ["O", "8m", 0.1035, 0.5535, 0.6847], ["O", "8m", 0.1107, 0.656, 0.1216]], "relaxed_in": "r²SCAN+rVV10", "starting_structure": "a measured one from the Crystallography Open Database"}, "ground_state": {"method": "r²SCAN+rVV10", "program": "dft", "energy_above_hull_meV_per_atom": 0, "magnetic_order": "none"}, "notes_on_the_results": {"notes": ["By Löwdin's projections, O1's p orbital along the axis of Vzz holds 1.47 electrons, and the two across it 1.75 each on average; O2's p orbital along the axis of Vzz holds 1.47 electrons, and the two across it 1.75 each on average; O3's p orbital along the axis of Vzz holds 1.47 electrons, and the two across it 1.76 each on average. These counts move charge from anions to cations, so they compare only between sites with like neighbours, and to about 0.03 electron. In our tests such counts followed large changes of a gradient, but not always those of about 10%.", "Where the asymmetry is near 1, Vzz's sign and axis say little."]}, "run_times": {"this_property": ["r²SCAN+rVV10 single point with electric field gradients (48 atoms, 48 k-points): 61 s on 16 vCPUs (Intel Xeon).", "r²SCAN+rVV10 single point (48 atoms, 48 k-points): 69 s on 16 vCPUs (Intel Xeon).", "Together these used 35 vCPU-minutes."]}}